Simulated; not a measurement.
{"formula": "CoI2", "space_group": "P-3m1", "property": "altermagnetism and spin splitting", "method": {"name": "r²SCAN+U+rVV10 (U = 2.3 eV on Co)", "program": "dft", "known_error": "Its classing of a given order agreed with a second analysis for all 137 antiferromagnets in our tests, so it is as sure as the calculated order and structure."}, "notes": ["These values belong to the calculated collinear order, which may well not be the real one, and another order would have others.", "The values leave out spin–orbit coupling.", "The remaining notes are on the crystal's structure and ground state.", "In our tests on five chlorides and bromides, the gap in r²SCAN with a U was up to 1.5 eV too narrow.", "With spin–orbit coupling a gap in r²SCAN+U+rVV10 is usually too narrow, so it needn't be nearer the real one than the gap without.", "r²SCAN+U+rVV10 can choose the wrong magnetic order, or give one to a crystal that really has none."], "values": {"is_altermagnet": false, "largest_spin_moment_within_a_sphere_μB": 2.62}, "structure": {"cell": {"a": 4.039, "c": 6.642}, "sites": [["Co", "1a", 0, 0, 0], ["I", "2d", "1/3", "2/3", 0.2357]], "relaxed_in": "r²SCAN+U+rVV10 (U = 2.3 eV on Co)", "starting_structure": "a calculated one from the Materials Project"}, "ground_state": {"method": "r²SCAN+U+rVV10", "program": "dft", "energy_above_hull_meV_per_atom": 0, "magnetic_order": "antiferromagnetic"}, "notes_on_the_results": {"notes": ["In the calculated order, spins are parallel out to 4.04 Å, and opposed in all of the Co–Co pairs at 6.64 Å and in none at 7.00 Å. The real crystal's pattern can be another.", "It isn't an altermagnet, since a translation takes one spin's atoms to the other's, which makes the two spins' bands the same at every k-point. None of the orders that were searched is one."]}}